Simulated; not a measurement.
{"material": "amorphous As₄₆Si₂₁Se₃₃", "nominal_atomic_percent": {"As": 46.0, "Se": 33.0, "Si": 21.0}, "how_its_cells_were_made": "A learned potential (a NEP) cooled 6 melts of about 100 atoms (starting temperature 1200 K) at 0.7 K/ps, under 0.3 GPa, and another, PET-MAD, annealed them. VASP, in r²SCAN+rVV10 without spin, then relaxed each glass's atoms and volume at 0 K. The melts were cooled under a load, which was chosen to bring six trial glasses near their measured densities. So fast a quench leaves more disorder than a real glass has, and the composition may really crystallise or unmix.", "cell": "Number 2 of 6. One cell's values scatter about the glass's.", "atoms_in_the_cell": {"As": 46, "Se": 33, "Si": 21}, "structure": {"method": "A learned potential's quench, last relaxed in r²SCAN+rVV10 by our DFT code.", "cubic_cell_side_angstrom": 14.084, "positions_angstrom": {"As": [[1.72, 10.13, 5.02], [8.24, 10.64, 6.74], [4.69, 7.98, 9.27], [7.14, 12.38, 5.29], [4.76, 9.64, 1.02], [10.38, 12.74, 4.37], [4.1, 12.04, 0.76], [6.92, 5.02, 10.16], [10.45, 6.43, 10.42], [5.27, 7.27, 12.55], [5.6, 13.05, 7.1], [12.38, 6.67, 13.86], [10.49, 4.46, 2.07], [3.67, 0.86, 13.0], [2.79, 9.24, 2.67], [13.29, 7.55, 1.92], [7.73, 7.77, 12.23], [4.54, 1.52, 4.97], [3.66, 1.28, 8.61], [1.78, 8.61, 11.44], [3.21, 12.03, 4.56], [4.22, 9.26, 11.37], [8.12, 7.14, 9.86], [2.23, 11.82, 2.33], [6.19, 10.83, 8.14], [10.02, 6.55, 0.7], [13.14, 10.48, 13.67], [8.06, 3.8, 2.09], [12.81, 9.96, 1.99], [5.61, 13.18, 2.36], [5.12, 9.46, 6.41], [5.38, 13.94, 11.47], [3.89, 3.16, 12.01], [4.68, 5.9, 10.56], [1.35, 3.05, 6.36], [1.46, 9.89, 13.54], [1.75, 0.81, 5.32], [3.94, 3.14, 3.25], [6.11, 2.26, 11.37], [6.67, 3.98, 7.92], [6.52, 9.74, 2.75], [9.1, 0.77, 4.53], [2.66, 3.11, 9.89], [6.2, 0.97, 0.94], [7.4, 0.43, 7.99], [8.34, 1.37, 2.11]], "Se": [[2.66, 6.2, 0.92], [10.84, 13.05, 0.49], [7.43, 11.54, 13.55], [5.7, 6.43, 2.69], [8.51, 5.65, 13.14], [13.67, 11.92, 10.71], [0.08, 3.66, 3.03], [9.28, 6.86, 3.77], [2.58, 11.45, 8.61], [13.46, 5.43, 8.79], [4.54, 4.82, 7.19], [8.19, 13.13, 9.8], [7.52, 3.77, 4.47], [2.77, 1.58, 1.79], [10.18, 4.56, 6.94], [13.62, 13.75, 5.87], [0.05, 3.84, 12.14], [10.16, 10.22, 10.05], [12.06, 8.67, 12.56], [11.11, 2.08, 4.46], [11.09, 7.92, 6.87], [2.5, 7.79, 8.22], [8.88, 1.01, 12.5], [13.48, 0.11, 2.19], [13.54, 9.32, 8.46], [2.23, 6.31, 4.79], [11.43, 12.56, 7.8], [10.39, 9.83, 1.97], [11.35, 2.86, 0.38], [7.27, 6.95, 6.49], [1.53, 0.15, 12.19], [13.18, 1.64, 9.61], [10.53, 4.0, 10.67]], "Si": [[1.01, 10.3, 9.85], [1.93, 4.07, 4.33], [9.96, 1.09, 0.4], [0.9, 2.01, 10.99], [3.44, 6.93, 2.98], [7.05, 13.78, 13.16], [9.75, 12.02, 2.22], [5.87, 1.99, 9.04], [0.94, 1.51, 3.12], [12.28, 0.09, 4.15], [1.37, 8.12, 1.07], [5.39, 10.92, 4.55], [7.2, 6.04, 4.4], [9.42, 11.74, 8.48], [9.5, 6.53, 6.03], [3.66, 2.74, 6.73], [12.18, 10.98, 9.26], [7.4, 11.73, 1.77], [12.78, 3.8, 10.28], [11.32, 6.07, 8.25], [2.89, 9.76, 7.05]]}}, "density": {"method": "The volume that VASP's r²SCAN+rVV10 gave after the learned potential's quench.", "known_error": "It was about 4% under the measured density in 32 chalcogenide glasses and films.", "g_per_cm3": 3.95}, "thermal_conductivity": {"method": "Calculated by the harmonic theory of Allen and Feldman, in r²SCAN+rVV10 without spin, by our plane-wave PAW DFT code. That relaxed the cell's atoms again at its volume, to 0.003 eV/Å, and found its force constants by perturbation theory, at 300 eV and Γ. They were interpolated to 4×4×4 wavevectors, with the long-ranged forces of the Born charges. A mode's diffusivity sums its couplings to the others by the heat flux, and we gave that sum's delta function a Gaussian's standard deviation of 0.52 meV, which is four spacings of the lower half of the modes. The modes have Bose–Einstein statistics, and the structure is frozen at every temperature. Anharmonicity, the long free paths of sound waves, any electrons' heat and a film's interfaces are left out.", "known_error": "It usually reads low, and it failed its check on changes. For about 35 chalcogenide glasses and films at room temperature, it gave a median of about 0.75 of the measured value, and 0.6 to 1.15 for eight in ten. Most bulk selenides read about 0.7, as did Ge₂Sb₂Te₅, the best-measured film, while one laboratory's films and two Te-rich glasses mostly read high. It followed the changes among bulk Ge–Ga–Se glasses, but among like tellurides it did worse than assuming none. Other temperatures are unchecked, and many such glasses soften or crystallise below 600 K.", "at_300_k_w_per_m_k": 0.164, "along_x_y_and_z_at_300_k_w_per_m_k": [0.223, 0.126, 0.142], "by_temperature_w_per_m_k": {"100 K": 0.141, "150 K": 0.152, "200 K": 0.158, "250 K": 0.161, "300 K": 0.164, "400 K": 0.166, "500 K": 0.167, "600 K": 0.167}}, "dielectric_response": {"method": "Perturbation theory in r²SCAN+rVV10 by our DFT code, on one shifted k-point, with the ions' part from the harmonic modes at Γ. One soft mode can dominate that part in a cell.", "known_error": "These weren't checked against measurements, and defect levels in a quenched cell's gap can inflate them. In 99 chalcogenide cells the electronic constant was a median 6% above that of a method in VASP, and the static one 9%.", "electronic_dielectric_constant": 8.31, "static_dielectric_constant": 10.6, "mean_born_charges_e": {"As": 0.08, "Se": -1.39, "Si": 2.02}}, "run_times": ["r²SCAN+rVV10 relaxation, perturbation theory with a field and Allen–Feldman sums in our DFT code (100 atoms): 848 s on 16 vCPUs (AMD EPYC)."]}